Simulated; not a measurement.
{"formula": "BaSbO2I", "space_group": "Cmcm", "property": "Mössbauer parameters", "of": {"nucleus": "121Sb"}, "method": {"name": "r²SCAN+rVV10", "program": "dft", "known_error": "In our tests its isomer shifts missed 16 measured ones by 0.5 mm/s on average, and its quadrupole couplings missed 83 measured ones of various elements, three of them Sb's, by 10% in the median."}, "notes": ["The parameters are for atoms at rest. Velocities are for the γ ray of 37.13 keV. The coupling is eQVzz, for the ground level's tabulated quadrupole moment Q of −543 mb (Stone, IAEA, INDC(NDS)-0833, 2021).", "The isomer shift is against InSb, from the density at the nucleus by a straight line that is fitted to the measured shifts of 16 sites. In our tests that line put InSb itself at +0.47 mm/s, and not at zero. How well it ranks similar crystals hasn't been tested.", "Spin–orbit coupling is left out, which can move the gradients at and beside Sb and I. In our tests it moved some heavy elements' by next to nothing, and Bi's in Bi₂Se₃ by over half.", "The remaining notes are on the crystal's structure and ground state.", "The gap in r²SCAN+rVV10 is typically 20 to 30% too narrow, by our tests."], "values": {"sites": {"Sb": {"isomer_shift_mm_per_s": -3.58, "quadrupole_coupling_mm_per_s": 11.42, "Vzz_1e21_V_per_m2": -26.1, "asymmetry": 0.31, "Vzz_axis": "along b"}}}, "structure": {"cell": {"a": 6.032, "b": 14.195, "c": 5.642}, "sites": [["Ba", "4c", 0, 0.1075, 0.25], ["Sb", "4c", 0, 0.4369, 0.25], ["O", "8e", 0.2875, 0, 0], ["I", "4c", 0, 0.75, 0.25]], "relaxed_in": "r²SCAN+rVV10", "starting_structure": "a calculated one, made by putting other elements into a structure from the Materials Project or the Crystallography Open Database and relaxing it with the learned potential PET-OMat"}, "ground_state": {"method": "r²SCAN+rVV10", "program": "dft", "energy_above_hull_meV_per_atom": 0, "magnetic_order": "none"}, "notes_on_the_results": {"notes": ["By Löwdin's projections, Sb's valence shell holds 1.66 s and 1.96 p electrons, of which the p orbital along the axis of Vzz holds 0.88 electrons, and the two across it 0.54 each on average. These counts move charge from anions to cations, so they compare only between sites with like neighbours, and to about 0.03 electron. In our tests such counts followed large changes of a gradient, but not always those of about 10%. In a few test crystals an s electron was worth about −19 mm/s of shift, and a p electron +1."]}, "run_times": {"this_property": ["r²SCAN+rVV10 single point with electric field gradients (10 atoms, 160 k-points): 34 s on 4 vCPUs (Intel Xeon).", "r²SCAN+rVV10 single point (10 atoms, 160 k-points): 51 s on 4 vCPUs (Intel Xeon).", "Together these used 5.7 vCPU-minutes."]}}